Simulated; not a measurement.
{"formula": "TiAuGa", "space_group": "F-43m", "property": "second-order optical susceptibility", "method": {"name": "r²SCAN perturbation theory to third order, for the electrons at low frequency with the ions held", "program": "The DFT code, with our own scripts for the figures over directions", "known_error": "In our tests on CdTe, ZnGeP₂, GaAs and ZnO, whose gaps in r²SCAN are under 1.5 eV, the largest entries were 1.2, 1.2, 1.35 and 3.2 times those measured with infrared light (ZnO's by Zu et al., arXiv:2304.14532), and a smaller entry was far rougher."}, "notes": ["The response has local fields but no excitons, and keeps r²SCAN's own gap, which is about 0.8 eV on its k-mesh, though a mesh can miss the band edges.", "d is half of χ⁽²⁾, in Voigt's notation with x, y and z along a, b and c. Symmetry, and Kleinman's at low frequency, gives the entries that aren't listed, and all change sign in the inverted crystal.", "A powder's d is Kurtz and Perry's root mean square over orientations, which ignores phase matching. The largest d is a size, without its sign.", "A direction in square brackets is a lattice vector's.", "The values leave out spin–orbit coupling.", "The remaining notes are on the crystal's structure and ground state.", "In an intermetallic compound, boride, carbide or silicide of a transition metal, the gap in r²SCAN can be too wide as well as too narrow.", "With spin–orbit coupling a gap in r²SCAN is usually too narrow, so it needn't be nearer the real one than the gap without."], "caution": "The crystal's structure or ground state is in some doubt; see the notes after the results.", "structure": {"cell": {"a": 6.049}, "sites": [["Ti", "4a", 0, 0, 0], ["Au", "4c", 0.25, 0.25, 0.25], ["Ga", "4b", 0.5, 0.5, 0.5]], "relaxed_in": "r²SCAN", "starting_structure": "a calculated one from the Alexandria database"}, "values": {"powder_d_pm_per_V": 9.87, "largest_d_with_pump_and_harmonic_polarised_alike_pm_per_V": 13.5, "light_polarised_for_that_d": "along [111]", "d_pm_per_V": {"d14": -11.7}, "refractive_index": 4.725, "miller_ratio_pm_per_V": 0.001}, "ground_state": {"method": "r²SCAN", "program": "dft", "energy_above_hull_meV_per_atom": 17, "magnetic_order": "none"}, "notes_on_the_results": {"notes": ["Miller's ratio is the powder's d over the cube of the mean linear susceptibility. The run bounds its own numerical error at 0.10 pm/V in an entry of d.", "The remaining notes are on the crystal's structure and ground state.", "The crystal lies 17 meV per atom above another structure of this formula, one from our own calculations in space group P6_3mc."]}, "run_times": {"this_property": ["r²SCAN DFPT Raman tensors and χ⁽²⁾ with their ground state (3 atoms, 6×6×6 k-mesh, 8×8×8 k-mesh for the density and further k-points of its own for the field's response): 34 s on 16 vCPUs (Intel Xeon)."]}}